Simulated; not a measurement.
{"material": "amorphous SiO₂/largely crystalline HfO₂ with an oxide layer of 50% La and 50% Pa", "family": "dipole layers between amorphous silica and largely crystalline hafnia", "design": {"dopant": "La", "codopant": "Pa", "share": 50}, "added_cations_1e14_per_cm2": {"La": 3.63, "Pa": 3.63}, "method": "Learned potentials made this structure. NEP89 quenched the two films, and PET-MAD relaxed them, and then, with every mass set to 25 u, melted the middle of the stack at 5000 K, held it at 3200 K for 4.5 ps, cooled it to 1400 K in 9 ps and then to 100 K, and relaxed it. r²SCAN at 500 eV (PAW, Γ point, dipole correction) then relaxed it for up to 12 steps, towards 0.12 eV/Å. Atoms tagged 0 stayed where the potentials put them, and those tagged 2 moved as one body. The undoped stacks' and crystalline oxides' values were calculated beforehand in the DFT code, with the same PAW files. A threshold shift is the vacuum step of a blank, which is the same stack with a layer of HfO₂, less this stack's.", "check_against_measurements": "This method missed its check: for six elements, differences between mean shifts were 0.32 V off, where 0.25 was allowed and predicting no change gives 0.44. That supports a large change's direction, and not its size. The other quantities are unchecked. No measured shift was compared for Pa.", "limits": "There is no silicon channel, gate metal or fixed charge, and the layer was put at the interface by hand. The potentials have no explicit long-range electrostatics. PET-MAD's energies favour large dipoles more than r²SCAN's do, so it probably exaggerates differences between layers. The slab's free faces can set its gap. The melt's height is fixed by an assumed volume for each oxide, which the added thickness mostly repeats.", "note": "This is one small glass. Its step scatters from glass to glass by 0.6 to 1.2 V, depending on the layer, so only the mean of many is a prediction. A state's shares are as the DFT code divides it among the atoms, and another division would give other shares.", "zero_of_the_shifts": "The blank only adds HfO₂ to HfO₂, which should shift nothing, yet its vacuum step lies 0.26 ± 0.05 V from that of the stack with no layer, for an unknown cause. So the zero of these shifts is unsure by about that much, and those from the blank were mostly more negative than the measured ones.", "threshold_shift_of_all_cells_V": {"mean": -0.387, "standard_error": 0.07, "cells": 128, "mean_from_the_stack_with_no_layer": -0.122}, "r2SCAN": {"vacuum_step_hafnia_less_silica_eV": -0.381, "slab_gap_eV": 2.792, "highest_filled_state_shares": {"O": 0.95, "Si": 0.0, "Hf": 0.04, "Pa": 0.0, "La": 0.0}, "lowest_empty_state_shares": {"O": 0.1, "Si": 0.0, "Hf": 0.0, "Pa": 0.9, "La": 0.0}, "threshold_shift_V": -0.635, "largest_force_left_eV_per_angstrom": 0.12, "dopants": {"La": {"effective_coordination_number": 5.5, "oxygen_bond_angstrom": 2.426, "share_of_its_oxygens_on_Si": 0.35, "share_of_its_oxygens_on_Hf": 0.39}, "Pa": {"effective_coordination_number": 4.73, "oxygen_bond_angstrom": 2.15, "share_of_its_oxygens_on_Si": 0.24, "share_of_its_oxygens_on_Hf": 0.41}}, "Si_O_Si_bridges": 44, "oxygens_on_one_Si": 8, "O_O_bonds": 0}, "structure_from_the_learned_potentials": {"cell_angstrom": [10.5, 10.5, 30.0], "elements": "O Si O O O Si Si Si Si O O Si O O O O Si O O O O O O Si O Si O O O O O Si O O O O Si O O Si O O Si O Si Si O O O Si Si Si Si O Si Si O Si O O O Si Si O O O O O O O O O O Hf O O O Hf Hf Hf O O O Hf O O O O Hf Hf Hf Hf O Hf Hf O O O O O Hf Hf O O O Hf Hf Hf O O O O O O O Hf O O O O O O O Hf O O Hf Hf Hf O O Hf O O O O Hf O O O O O O Hf O Pa O O O La La Pa O O Pa O O O O O O O O La O O Pa La", "tags": "100111011111110000011000110101110111101010111000010100011101000001110001222211122121211111112122112221212221222211121112211212122111221122112212111111111111111111111111", "positions_angstrom": [[2.62, 3.477, 13.595], [4.524, 10.298, 5.985], [1.972, 4.996, 6.531], [3.598, 10.38, 10.222], [1.681, 5.1, 10.673], [3.69, 3.067, 12.451], [3.104, 3.962, 7.101], [0.36, 5.426, 11.566], [8.409, 3.519, 12.033], [0.88, 8.631, 10.403], [0.805, 5.828, 13.066], [0.677, 9.296, 11.87], [2.136, 8.602, 17.114], [7.398, 4.078, 10.915], [4.598, 0.019, 7.623], [3.506, 0.895, 5.322], [0.924, 6.164, 6.996], [7.426, 4.479, 6.378], [9.435, 8.549, 8.695], [3.365, 6.093, 13.136], [7.803, 9.893, 12.243], [1.912, 10.171, 6.926], [0.801, 6.593, 8.565], [9.848, 1.529, 6.329], [10.344, 8.419, 12.897], [4.838, 6.793, 13.156], [3.828, 8.836, 5.761], [8.546, 1.932, 11.964], [4.62, 3.964, 6.434], [4.61, 10.236, 12.923], [4.075, 6.373, 10.142], [10.467, 7.575, 9.558], [3.237, 8.404, 8.279], [2.14, 9.784, 12.41], [5.353, 7.69, 11.87], [5.813, 4.413, 15.297], [3.502, 0.058, 11.854], [7.57, 10.186, 7.578], [8.628, 10.28, 15.118], [2.565, 8.672, 6.805], [10.312, 2.137, 15.54], [9.697, 3.078, 6.736], [6.139, 4.181, 13.747], [5.384, 8.666, 9.462], [5.429, 7.27, 10.289], [2.15, 1.126, 6.205], [9.974, 0.565, 7.642], [9.91, 5.659, 6.612], [6.497, 2.114, 6.965], [3.216, 5.008, 10.117], [7.138, 0.727, 6.395], [8.736, 0.395, 11.484], [8.919, 4.444, 7.084], [8.658, 4.427, 8.702], [4.135, 9.626, 8.908], [7.256, 4.85, 9.513], [7.722, 3.84, 13.484], [2.039, 6.162, 14.095], [6.092, 4.233, 8.58], [3.077, 1.633, 11.986], [2.488, 2.455, 7.1], [8.942, 10.105, 8.46], [6.124, 3.7, 7.037], [1.508, 7.546, 6.322], [8.492, 1.073, 5.55], [6.755, 6.383, 9.845], [8.64, 0.298, 9.875], [9.956, 6.515, 10.716], [3.309, 4.565, 8.566], [6.03, 0.002, 5.449], [0.724, 1.404, 5.472], [3.91, 3.93, 11.11], [3.647, 2.787, 22.86], [5.398, 3.904, 23.142], [0.151, 5.314, 22.66], [5.391, 5.275, 24.611], [5.406, 4.171, 20.994], [7.198, 0.104, 20.595], [7.181, 5.512, 20.432], [7.15, 1.321, 24.251], [7.148, 0.064, 22.669], [7.099, 3.996, 18.979], [1.896, 0.024, 24.623], [5.231, 3.03, 19.221], [7.145, 8.038, 22.852], [5.398, 9.489, 21.006], [0.152, 9.464, 19.05], [3.499, 9.564, 19.057], [1.933, 8.223, 19.213], [3.658, 0.298, 20.556], [0.197, 5.628, 20.602], [0.558, 5.15, 17.182], [3.636, 5.315, 22.66], [9.012, 3.03, 19.081], [8.901, 3.902, 23.144], [8.894, 5.277, 24.612], [8.259, 1.626, 17.742], [1.91, 3.482, 17.265], [8.903, 0.025, 24.621], [5.398, 0.025, 24.624], [5.395, 9.155, 23.152], [3.681, 5.705, 20.526], [3.644, 0.063, 22.668], [3.46, 6.916, 18.863], [0.15, 2.788, 22.862], [3.641, 6.566, 24.245], [1.898, 3.905, 23.148], [0.128, 0.324, 20.548], [0.149, 0.065, 22.664], [0.144, 8.039, 22.855], [5.401, 2.468, 24.671], [1.89, 7.718, 24.675], [8.91, 4.165, 20.932], [8.954, 9.375, 21.012], [0.805, 10.125, 15.255], [3.649, 1.318, 24.251], [8.94, 6.708, 20.572], [9.335, 8.653, 17.065], [7.865, 7.523, 14.811], [1.9, 2.467, 24.678], [5.396, 7.715, 24.673], [5.708, 1.424, 20.314], [10.035, 6.214, 15.814], [7.143, 6.568, 24.24], [3.614, 4.278, 19.129], [7.14, 5.314, 22.656], [1.948, 2.906, 19.412], [8.896, 9.156, 23.148], [0.15, 1.316, 24.252], [1.816, 1.45, 20.851], [9.906, 4.123, 11.844], [8.964, 8.169, 19.08], [7.152, 2.788, 22.857], [8.891, 7.717, 24.672], [4.852, 9.543, 16.327], [1.887, 9.435, 21.0], [1.894, 9.156, 23.148], [3.643, 8.038, 22.861], [7.393, 9.461, 18.953], [1.852, 6.777, 20.783], [1.894, 5.276, 24.622], [8.899, 2.468, 24.678], [4.961, 2.843, 17.17], [0.144, 6.569, 24.245], [9.287, 4.209, 17.262], [3.545, 3.296, 15.855], [5.524, 6.65, 20.451], [1.907, 4.197, 21.048], [8.799, 1.429, 20.453], [0.987, 1.585, 13.803], [7.71, 5.603, 16.385], [3.043, 9.349, 15.506], [4.892, 7.72, 14.453], [2.95, 1.347, 15.298], [9.734, 0.607, 16.782], [0.344, 6.721, 18.609], [0.29, 4.232, 19.145], [2.101, 5.274, 15.477], [1.84, 7.694, 14.572], [5.877, 5.557, 12.971], [0.254, 1.686, 18.785], [7.469, 6.73, 18.464], [5.138, 2.978, 13.226], [5.348, 8.253, 18.593], [3.574, 1.749, 19.113], [10.374, 0.23, 11.801], [9.82, 8.252, 15.011], [6.528, 9.493, 14.101]]}, "structure_after_r2SCAN": {"cell_angstrom": [10.5, 10.5, 30.0], "elements": "O Si O O O Si Si Si Si O O Si O O O O Si O O O O O O Si O Si O O O O O Si O O O O Si O O Si O O Si O Si Si O O O Si Si Si Si O Si Si O Si O O O Si Si O O O O O O O O O O Hf O O O Hf Hf Hf O O O Hf O O O O Hf Hf Hf Hf O Hf Hf O O O O O Hf Hf O O O Hf Hf Hf O O O O O O O Hf O O O O O O O Hf O O Hf Hf Hf O O Hf O O O O Hf O O O O O O Hf O Pa O O O La La Pa O O Pa O O O O O O O O La O O Pa La", "tags": "100111011111110000011000110101110111101010111000010100011101000001110001222211122121211111112122112221212221222211121112211212122111221122112212111111111111111111111111", "positions_angstrom": [[2.854, 3.605, 13.498], [4.524, 10.298, 5.985], [1.972, 4.996, 6.531], [3.706, 10.377, 10.246], [1.813, 5.182, 10.677], [3.946, 3.19, 12.387], [3.104, 3.962, 7.101], [0.494, 5.524, 11.555], [8.546, 3.645, 11.988], [0.975, 8.754, 10.28], [0.948, 5.926, 13.052], [0.774, 9.455, 11.735], [2.654, 8.764, 16.901], [7.466, 4.166, 10.917], [4.598, 0.019, 7.623], [3.506, 0.895, 5.322], [0.924, 6.164, 6.996], [7.426, 4.479, 6.378], [9.435, 8.549, 8.695], [3.505, 6.279, 12.922], [7.905, 10.044, 12.22], [1.912, 10.171, 6.926], [0.801, 6.593, 8.565], [9.848, 1.529, 6.329], [10.457, 8.549, 12.733], [4.984, 6.95, 13.001], [3.828, 8.836, 5.761], [8.627, 2.058, 11.931], [4.62, 3.964, 6.434], [4.655, 10.23, 13.016], [4.167, 6.453, 10.026], [10.527, 7.636, 9.545], [3.237, 8.404, 8.279], [2.208, 9.98, 12.327], [5.459, 7.846, 11.718], [6.012, 4.751, 15.192], [3.653, 0.126, 11.859], [7.57, 10.186, 7.578], [8.963, 10.365, 15.048], [2.565, 8.672, 6.805], [10.574, 2.286, 15.387], [9.697, 3.078, 6.736], [6.354, 4.429, 13.667], [5.456, 8.708, 9.315], [5.522, 7.341, 10.168], [2.15, 1.126, 6.205], [9.974, 0.565, 7.642], [9.91, 5.659, 6.612], [6.497, 2.114, 6.965], [3.327, 5.085, 10.085], [7.138, 0.727, 6.395], [8.824, 0.531, 11.431], [8.919, 4.444, 7.084], [8.658, 4.427, 8.702], [4.135, 9.626, 8.908], [7.269, 4.876, 9.49], [7.932, 4.059, 13.451], [2.248, 6.345, 13.968], [6.092, 4.233, 8.58], [3.406, 1.734, 11.917], [2.488, 2.455, 7.1], [8.942, 10.105, 8.46], [6.124, 3.7, 7.037], [1.508, 7.546, 6.322], [8.492, 1.073, 5.55], [6.833, 6.433, 9.742], [8.645, 0.366, 9.837], [10.068, 6.612, 10.742], [3.309, 4.565, 8.566], [6.03, 0.002, 5.449], [0.724, 1.404, 5.472], [4.118, 4.046, 11.045], [4.239, 3.055, 22.627], [5.989, 4.172, 22.908], [0.742, 5.582, 22.426], [5.983, 5.543, 24.377], [5.972, 4.414, 20.73], [7.785, 0.383, 20.366], [7.738, 5.768, 20.212], [7.742, 1.589, 24.018], [7.74, 0.332, 22.436], [7.639, 4.28, 18.691], [2.488, 0.292, 24.39], [5.797, 3.26, 18.948], [7.737, 8.306, 22.618], [5.98, 9.759, 20.748], [0.728, 9.7, 18.842], [4.058, 9.819, 18.812], [2.514, 8.464, 18.994], [4.229, 0.534, 20.33], [0.778, 5.89, 20.39], [1.032, 5.364, 17.011], [4.228, 5.583, 22.426], [9.557, 3.259, 18.916], [9.493, 4.17, 22.911], [9.486, 5.545, 24.378], [8.698, 1.83, 17.66], [2.383, 3.653, 17.081], [9.495, 0.293, 24.388], [5.99, 0.293, 24.391], [5.987, 9.423, 22.918], [4.257, 5.925, 20.284], [4.236, 0.331, 22.434], [4.045, 7.156, 18.643], [0.742, 3.056, 22.629], [4.233, 6.834, 24.012], [2.49, 4.173, 22.914], [0.704, 0.571, 20.331], [0.741, 0.333, 22.43], [0.736, 8.307, 22.622], [5.993, 2.736, 24.437], [2.482, 7.986, 24.441], [9.448, 4.412, 20.697], [9.534, 9.62, 20.781], [1.115, 10.311, 15.176], [4.241, 1.586, 24.018], [9.514, 6.95, 20.406], [9.881, 8.896, 16.923], [8.163, 7.65, 14.83], [2.492, 2.735, 24.445], [5.987, 7.983, 24.44], [6.315, 1.693, 20.051], [10.392, 6.422, 15.734], [7.734, 6.836, 24.007], [4.186, 4.52, 18.829], [7.732, 5.582, 22.422], [2.5, 3.143, 19.206], [9.488, 9.424, 22.914], [0.742, 1.584, 24.018], [2.373, 1.706, 20.634], [10.055, 4.2, 11.779], [9.537, 8.401, 18.932], [7.744, 3.057, 22.624], [9.483, 7.986, 24.438], [5.253, 9.758, 16.074], [2.482, 9.696, 20.768], [2.485, 9.424, 22.915], [4.235, 8.306, 22.627], [7.992, 9.72, 18.728], [2.432, 7.029, 20.558], [2.486, 5.544, 24.388], [9.491, 2.736, 24.444], [5.447, 2.92, 16.9], [0.736, 6.838, 24.011], [9.827, 4.35, 17.087], [3.952, 3.431, 15.706], [6.087, 6.906, 20.256], [2.521, 4.46, 20.807], [9.389, 1.682, 20.311], [1.22, 1.754, 13.673], [8.124, 5.66, 16.319], [3.416, 9.566, 15.273], [5.05, 7.825, 14.328], [3.293, 1.5, 15.158], [10.114, 0.747, 16.694], [0.876, 6.957, 18.423], [0.848, 4.468, 18.961], [2.456, 5.471, 15.336], [2.036, 7.887, 14.402], [6.033, 5.725, 12.788], [0.761, 1.919, 18.574], [8.029, 6.966, 18.304], [5.379, 3.167, 13.206], [5.931, 8.517, 18.433], [4.134, 2.0, 18.927], [10.473, 0.389, 11.664], [10.16, 8.395, 14.891], [6.835, 9.538, 14.151]]}, "run_times": ["melt and quench of 2 cells with the learned potential PET-MAD, 64 runs (168 atoms): 1,933 to 6,230 s each on 4 vCPUs (AMD EPYC, Intel Xeon).", "r²SCAN relaxation, 128 runs (168 atoms): 371 to 2,107 s each on 16 vCPUs (AMD EPYC, Intel Xeon).", "HSE06 single point, 4 runs (168 atoms): 621 to 896 s each on 16 vCPUs (AMD EPYC, Intel Xeon)."]}